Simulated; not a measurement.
{"step": "CH3CCH* → CH3CC* + H*", "face": "ScSi(010)", "about": "Part of a network of reactions for the thermal atomic layer deposition of ScSi on itself. The slab was cut from the crystal at rev-vdW-DF2's lattice (a = 3.975, b = 9.870, c = 3.658 Å), and is 7.6 Å thick, with its lowest 50% of atoms held and Sc and Si outermost. In rev-vdW-DF2 it had the lowest surface energy of 26 endings of 9 low-index faces that aren't polar, each in its smallest cell, at chemical potentials midway between those of the film's equilibria with its two neighbouring solids. In rev-vdW-DF2's tests of this slab with Cl, CO and an adatom, a finer k-mesh than the energies' moved an energy of adsorption by up to 0.01 eV (0.6%), a wider cell (where the site was the same) by 0.007 eV (0.3%), and more held layers by 0.02 eV (1.1%), where the percentages are of those energies' mean size. Its low work function can bring the program's warning of density in the vacuum, but 7.5 Å more vacuum moved the energies of HN(CH₃)₂, CH₃ and Br by at most 0.001 eV (0.1% of their binding).", "method": "Plane-wave PAW DFT in our DFT code. rev-vdW-DF2 made the structures and vibrations, from starts that learned potentials proposed, and r²SCAN+rVV10, optB88-vdW and RPBE are single points on those structures. optB88-vdW is close kin to rev-vdW-DF2, so their agreement shows little, and RPBE has no dispersion, so it binds large fragments too weakly. A star marks what is adsorbed. Each fragment is alone in its cell on a clean face, where a film that grows is crowded and rough. Energies are electronic, with no zero-point energy unless they say so. The slab is Sc32Si32, with its lowest 32 atoms held, in a cell of 1.16 nm² by 25 Å, with a dipole correction. Its k-mesh is 2×2 shifted for structures and 3×3 for energies, which are extrapolated from a Gaussian smearing of 0.2 eV. Each energy had a search for lower electronic states. rev-vdW-DF2's also tested for a magnet, and the other methods have spin only where it found one. Wavenumbers are with the slab held still, so by the reduced mass the stretch of a bond to one of its atoms is too low, by up to about half where that atom is much the lighter. Reactants and products are each at their lowest found, and apart, from runs that aren't among those timed here. Free molecules and solids were relaxed in rev-vdW-DF2 too, in cells and meshes of their own, and each method has one cutoff for them and the slab. Atoms count as bonded within 1.22 times the sum of their covalent radii plus 0.1 Å, and hollows of different stacking aren't told apart.", "search": "The learned potential PET-MAD began 18 scans and 40 guesses with the bonds half made, and refined the lowest, which it also tried at 24 other places. Another learned potential climbed from 32 copies of the lowest tops. DFT tried 3 of the lowest paths, and a lower one may exist. Moves between sites and conformers are taken to be faster than the step. One calculator jumped between all these structures, which is the likely cause of any warning on its trajectory's energy.", "known_errors": ["Against 15 barriers of small molecules on Ru, Rh, Ir and NiAl, derived from measurements (three are those of functionals that match molecular beams, one of them RPBE), the mean absolute error was 0.41 eV (46% of the mean size) in rev-vdW-DF2, 0.50 (55%) in r²SCAN+rVV10, 0.35 (39%) in optB88-vdW and 0.16 (18%) in RPBE. On average rev-vdW-DF2 put the 7 from the gas 0.56 eV (77%) too low, the 5 splittings on the surface 0.29 eV (31%) too low and the 3 recombinations 0.28 eV (22%) too high. In rev-vdW-DF2, 29 differences between them of over 0.2 eV (0.87 on average) were 58% off, and 86% had the right sign. So rev-vdW-DF2 missed our pass mark (0.2 eV and 25%, with differences under 50% off and 85% right in sign). RPBE met it. Trends between faces are barely tested. No measured case had a halogen, a precursor or a large ligand, or was on Mo or a silicide.", "A random 162 steps were searched again on PET-MAD alone, about three times as hard and from another seed. In rev-vdW-DF2 its top was over 0.1 eV lower (about 14% of a typical barrier) in 24, and that much higher in 11. Only 10 of the lower ones were converged saddles that lead to the products, and those were at most 0.5 eV lower.", "As a test of the program alone, VASP made r²SCAN+rVV10 single points on the same structures for 1099 steps of smaller fragments without spin. Its barriers differed from our DFT code's by a mean 0.004 eV (0.6% of their mean size), and by at most 0.03."], "outcome": "The top is a saddle that was converged on DFT's forces, with a negative curvature along its mode. DFT relaxations from its two sides gave the structures before and after it. Those could stop at 0.05 eV/Å, so either may be a shelf and no true minimum.", "top_above_the_reactants_eV": {"rev-vdW-DF2": 0.83, "r²SCAN+rVV10": 0.85, "optB88-vdW": 0.76, "RPBE": 0.76, "range": "0.09 eV, 11% of their mean size (0.09 eV without RPBE)"}, "top_above_the_free_molecule_eV": {"rev-vdW-DF2": -1.0, "r²SCAN+rVV10": -1.05, "optB88-vdW": -1.03, "RPBE": -0.18, "range": "0.87 eV, 107% of their mean size (0.05 eV without RPBE)", "signs": "agree"}, "reaction_energy_eV": {"rev-vdW-DF2": 0.07, "r²SCAN+rVV10": 0.02, "optB88-vdW": -0.04, "RPBE": -0.09, "range": "0.16 eV, of values near zero (0.11 eV without RPBE)", "signs": "differ"}, "rates": {"about": "By transition-state theory, at kT/h over the highest in free energy of the top and the two sides, with no tunnelling, diffusion or count of equivalent paths. Where two fragments meet, a constant is per site, and is to be multiplied by both coverages. The adsorbate's atoms vibrate harmonically on a rigid slab, with imaginary modes and those under 50 cm⁻¹ raised to that, which understates the entropy of what is loosely bound.", "°C": [200, 300, 400], "forward": {"rev-vdW-DF2_zero_point_change_to_the_top_eV": -0.19, "rev-vdW-DF2_prefactor_over_the_top_at_300_°C_per_s": "5.8e+13", "log10_rate_constant_per_s": {"rev-vdW-DF2": [6.9, 8.2, 9.1], "r²SCAN+rVV10": [6.7, 8.0, 9.0], "optB88-vdW": [7.6, 8.7, 9.6], "RPBE": [7.6, 8.7, 9.6], "range": [0.9, 0.7, 0.6], "range_without_RPBE": [0.9, 0.7, 0.6]}}, "backward": {"rev-vdW-DF2_zero_point_change_to_the_top_eV": -0.02, "rev-vdW-DF2_prefactor_over_the_top_at_300_°C_per_s": "3.9e+12", "log10_rate_constant_per_s": {"rev-vdW-DF2": [4.7, 6.1, 7.1], "r²SCAN+rVV10": [4.0, 5.6, 6.6], "optB88-vdW": [4.2, 5.7, 6.7], "RPBE": [3.7, 5.3, 6.4], "range": [1.0, 0.8, 0.7], "range_without_RPBE": [0.7, 0.5, 0.5]}}, "from_the_gas": {"about": "Of an ideal gas that is trapped at every collision, and then either leaves or takes this step, on 15 sites a nm².", "collisions_per_site_and_s_at_10_Pa": [13000.0, 12000.0, 11000.0], "log10_chance_per_collision": {"rev-vdW-DF2": [0.0, 0.0, 0.0], "r²SCAN+rVV10": [0.0, 0.0, 0.0], "optB88-vdW": [0.0, 0.0, 0.0], "RPBE": [-0.5, -0.9, -1.1], "range": [0.5, 0.9, 1.1], "range_without_RPBE": [0.0, 0.0, 0.0]}}}, "in_rev-vdW-DF2": {"apart": {"CH3CCH*": "C to 2 Sc and 1 Si (×2)", "CH3CC*": "C to 3 Sc and 1 Si; C to 2 Sc", "H*": "H to 2 Sc"}, "along_the_path": {"before": {"eV_against_the_top_on_the_structures_mesh": -0.67, "parting_C1–H2_Å": 1.14, "bonded": "C to 2 Sc and 1 Si; H to 1 Sc; C to 2 Sc"}, "top": {"eV_against_the_top_on_the_structures_mesh": 0.0, "parting_C1–H2_Å": 1.68, "bonded": "C to 3 Sc and 1 Si; H to 2 Sc; C to 2 Sc"}, "after": {"eV_against_the_top_on_the_structures_mesh": -0.29, "parting_C1–H2_Å": 2.66, "bonded": "C to 2 Sc and 1 Si; H to 2 Sc; C to 1 Sc"}}, "at_the_top": {"bonds_to_the_slab_Å": {"C1–Si(s)": [1.86], "C1–Sc(s)": [2.42, 2.53, 2.62], "H2–Sc(s)": [2.06, 2.23], "C3–Sc(s)": [2.22, 2.6]}, "own_bonds_Å": {"C1–C3": 1.38, "C3–C4": 1.5, "C4–H5": 1.11, "C4–H6": 1.1, "C4–H7": 1.11}, "bader_charge_e": -2.17, "bader_charges_e": {"C1": -1.25, "H2": -0.4, "C3": -0.51, "C4": 0.02, "H5": 0.01, "H6": -0.01, "H7": -0.04}, "work_function_eV": {"clean": 2.93, "with_it": 3.23}, "d_band_centre_of_the_bonded_atoms_when_clean_eV": 1.38, "largest_move_of_a_slab_atom_Å": 0.48, "wavenumbers_cm-1": "827i 51 111 135 215 251 338 393 595 737 936 944 1023 1044 1327 1350 1413 1422 2825 2904 2988", "structure_Å": "C1 0.00 0.00 0.94; H2 1.32 -0.94 1.38; C3 -0.49 1.00 1.75; C4 -0.97 0.74 3.15; H5 -0.12 0.50 3.82; H6 -1.49 1.61 3.59; H7 -1.65 -0.13 3.21; Si(s) 0.28 0.09 -0.90; Sc(s) -2.27 0.09 0.10; Sc(s) 0.48 -2.36 0.15; Sc(s) 0.00 2.52 0.21; Sc(s) 2.85 0.04 0.07"}}, "notes": ["No barrier was sought between the gas and its adsorbed state."], "run_times": ["a search for a fragment's poses with the learned potential PET-MAD (71 atoms): 344 s on 16 vCPUs (AMD EPYC).", "a search for a step's saddles with the learned potential PET-MAD (71 atoms): 380 s on 16 vCPUs (AMD EPYC).", "rev-vdW-DF2 search for a saddle and its ends in our DFT code, with the learned potential PET-MAD choosing the steps, 2 runs (71 atoms): 869 to 884 s each on 16 vCPUs (AMD EPYC, Intel Xeon).", "rev-vdW-DF2 relaxation of a slab in our DFT code (64 atoms): 66 s on 16 vCPUs (Intel Xeon).", "rev-vdW-DF2 single point on a slab in our DFT code, with a search for lower electronic states, 3 runs (64 to 71 atoms): 26 to 242 s each on 16 vCPUs (AMD EPYC, Intel Xeon).", "r²SCAN+rVV10 single point on a slab in our DFT code, with a search for lower electronic states, 2 runs (64 to 71 atoms): 99 to 130 s each on 16 vCPUs (AMD EPYC, Intel Xeon).", "optB88-vdW single point on a slab in our DFT code, with a search for lower electronic states, 2 runs (64 to 71 atoms): 34 to 44 s each on 16 vCPUs (AMD EPYC).", "RPBE single point on a slab in our DFT code, with a search for lower electronic states, 2 runs (64 to 71 atoms): 39 to 48 s each on 16 vCPUs (AMD EPYC, Intel Xeon).", "searches for saddles and their ends with a learned potential, and not DFT (71 atoms): 21 s on one shared H100.", "rev-vdW-DF2 force constants of an adsorbate by finite differences in our DFT code, 2 runs (71 atoms): 641 to 685 s each on 16 vCPUs (Intel Xeon)."]}